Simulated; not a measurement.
{"formula": "VCu2Zn3", "space_group": "P4/mmm", "property": "magnetic moments under pressure", "method": {"name": "r²SCAN, from cells of slightly less and more volume with the shape and atoms relaxed, at 0 K", "program": "dft", "known_error": "In our tests of r²SCAN on three strongly magnetic metals, the net moment's fall with pressure was within 12% of the measured one in two of them, but three times too small in YFe₂, and in 29 crystals whose d ln m/d ln V was 1 or more, another meta-GGA found no magnetic order in half, and typically differed by a factor of two in the rest."}, "caution": "The crystal's structure or ground state is in some doubt; see the notes after the results.", "values": {"log_moment_slope_with_log_volume": 1.74, "hydrostatic_bulk_modulus_GPa": 128}, "structure": {"cell": {"a": 2.675, "c": 10.84}, "sites": [["V", "1a", 0, 0, 0], ["Cu", "2g", 0, 0, 0.3414], ["Zn", "1d", 0.5, 0.5, 0.5], ["Zn", "2h", 0.5, 0.5, 0.181]], "relaxed_in": "r²SCAN", "starting_structure": "a calculated one from the Alexandria database"}, "ground_state": {"method": "r²SCAN", "program": "dft", "energy_above_hull_meV_per_atom": 0, "magnetic_order": "antiferromagnetic"}, "notes_on_the_results": {"notes": ["With 2% less and more volume (steps of 0.02 in ln V), and the shape and atoms relaxed, in the same magnetic order, the pressure changes by +2.68 and −2.43 GPa, which is a bulk modulus of 128 GPa. Each 1% of volume changes a by 0.36% and c by 0.28%.", "The integral of the spin density's size, which is 0.36 μB per atom, changes by −3.51% when squeezed and by +3.43% when stretched, so d ln m/d ln V is 1.74.", "The remaining notes are on the crystal's structure and ground state.", "Only some starts reach its moments, and DFT often gives such a metal moments that the real one lacks, so this one's may not be real."]}, "run_times": {"this_property": ["r²SCAN relaxation in a fixed cell, 5 runs (12 atoms, 588 k-points, spin-polarised): from 14 s to 22 s (both of those: 3 steps) on 16 vCPUs (AMD EPYC), summing to 87 s."]}}